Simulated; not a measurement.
{"formula": "Y2CuAu", "space_group": "P2_1/m", "property": "plasma frequency and Fermi velocity", "method": {"name": "r²SCAN", "program": "The DFT code and BoltzTraP2 26.3.1", "known_error": "In our tests on 28 metals, its plasma frequencies missed the measured ones by 13% in the median and were mostly too high, most of all in the magnets Fe and FeSn, at 1.7 and 2.6 times the measured."}, "notes": ["BoltzTraP2 interpolated the bands from 6177 irreducible k-points. The sums over the Fermi surface are at 300 K, without spin–orbit coupling. The plasma frequency is Drude's, unscreened. All electrons are taken to have one mean free path λ, which isn't calculated. Correlations that make electrons heavier are left out."], "caution": "The crystal's structure or ground state is in some doubt; see the notes after the results.", "structure": {"cell": {"a": 5.713, "b": 4.553, "c": 7.481, "beta": 110.76}, "sites": [["Y", "2e", 0.2166, 0.25, 0.4279], ["Y", "2e", 0.2274, 0.25, 0.9287], ["Cu", "2e", 0.6553, 0.25, 0.2943], ["Au", "2e", 0.6591, 0.25, 0.788]], "relaxed_in": "r²SCAN", "starting_structure": "a calculated one from the Alexandria database"}, "values": {"plasma_frequency_eV": 3.37, "rms_fermi_velocity_1e5_m_per_s": 3.61, "resistivity_times_mean_free_path_1e-16_ohm_m2": 16.9, "lowest_plasma_frequency_eV": 3.0, "highest_plasma_frequency_eV": 3.54, "resistivity_times_mean_free_path_along_best_axis_1e-16_ohm_m2": 15.4, "resistivity_times_mean_free_path_along_worst_axis_1e-16_ohm_m2": 20.7}, "ground_state": {"method": "r²SCAN", "program": "dft", "energy_above_hull_meV_per_atom": 4, "magnetic_order": "none"}, "notes_on_the_results": {"notes": ["The plasma frequency is 3.54 eV at 11° from c, 3.53 along b and 3.00 at 11° from the normal to the bc plane, with a root mean square of 3.37. On their own k-mesh, these sums have 0.75 states per eV and atom at the Fermi level.", "The resistivity times λ is 15.4 × 10⁻¹⁶ Ω m² at 10° from c, 15.5 along b and 20.7 at 10° from the normal to the bc plane, with a harmonic mean of 16.9.", "The remaining notes are on the crystal's structure and ground state.", "Learned potentials relaxed some other structures of this formula and put them higher, and DFT didn't calculate them, so one may still be lower."]}, "run_times": {"this_property": ["r²SCAN single point with band energies, 14 runs (8 atoms, 240 k-points): from 11 s (bands at 126 k-points) to 31 s (bands at 1,236 k-points) on 16 vCPUs (AMD EPYC), summing to 5.0 min.", "BoltzTraP2, band interpolation and Boltzmann transport, 4 runs (8 atoms): from 3 s (6 bands, 126 irreducible k-points) to 29 s (8 bands, 2,290 irreducible k-points) on 4 vCPUs (AMD EPYC), summing to 42 s.", "BoltzTraP2, band interpolation and Boltzmann transport (8 atoms, 8 bands, 6,177 irreducible k-points): 2.5 min on 32 vCPUs (AMD EPYC).", "Together these used 2.7 vCPU-hours."]}}